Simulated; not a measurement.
{"formula": "SrAgScS3", "space_group": "P2_1/m", "property": "lattice thermal conductivity", "of": {"temperature_K": 600}, "method": {"name": "the phonons' Boltzmann equation with three-phonon, four-phonon and isotope scattering, and wave-like tunnelling between branches, on forces from r²SCAN", "program": "The DFT code, phono3py 4.13 and FourPhonon 1.3, with our own scripts for the force constants", "known_error": "In our tests near 300 K, some in PBEsol, crystals that were too anharmonic for this method or had imaginary modes came out at 0.3 to 4 times the measured value."}, "notes": ["The crystal is taken as perfectly ordered, and any mixing of its elements on one kind of site, as in a solid solution, would usually lower the conductivity, and greatly if their masses differ widely.", "Wavevectors q are in the reciprocal axes of the conventional cell.", "The remaining notes are on the crystal's structure and ground state.", "r²SCAN puts Cu's and Ag's filled d levels too high, so such a compound's gap is typically 0.6 to 1.1 eV too narrow, and can close."], "caution": "Some of these results are doubtful; see the notes after them.", "structure": {"cell": {"a": 7.842, "b": 3.927, "c": 8.855, "beta": 106.18}, "sites": [["Ag", "2e", 0.1014, 0.25, 0.091], ["Sr", "2e", 0.2164, 0.25, 0.7491], ["Sc", "2e", 0.6764, 0.25, 0.6573], ["S", "2e", 0.1045, 0.25, 0.3717], ["S", "2e", 0.5519, 0.25, 0.3556], ["S", "2e", 0.7226, 0.25, 0.9664]], "relaxed_in": "r²SCAN", "starting_structure": "a calculated one from the Alexandria database"}, "values": {"conductivity_W_per_m_K": null}, "ground_state": {"method": "r²SCAN", "program": "dft", "energy_above_hull_meV_per_atom": 45, "magnetic_order": "none"}, "notes_on_the_results": {"notes": ["The conductivity isn't settled, since at 600 K the calculated widths of its phonons are on average 17.7% of their frequencies, counting none as over 100%, and we trust this perturbation theory only up to 8%. Without four-phonon scattering, whose calculated rates are unsure once they are so high, the mean width would be 11.6%. The fitted force constants give no imaginary phonon.", "The solution itself came to 0.68 W/(m K), as a mean over directions. That and the figures below may be far off, and count as no values. In our tests, crystals that were too anharmonic mostly came out at 0.4 to 0.9 times their measured conductivities, but CuI at 4 times. The force constants were fitted to the forces in 118 randomly displaced supercells, with Born charges found by perturbation theory with r²SCAN.", "By direction, the solution came to 0.57 W/(m K) along a, 0.89 along b and 0.56 along c, and its principal values are 0.54, 0.60 and 0.89. The lowest lies 31° from c.", "The heat capacity is 1.86 MJ/(m³ K). In displacements as large as classical thermal motion's, the cubic forces are 28% of the harmonic ones. The strongest bonds set that figure, which says little of a loosely held atom. Over all the modes, most of which carry little heat, the phonons' widths are on average 17.7% of their frequencies, and would be 11.6% without four-phonon scattering. Four-phonon collisions make 27% of the scattering of those that carry the heat.", "Half of the heat is carried by phonons below 30 cm⁻¹, and nine tenths below 176, in a spectrum that reaches 345. Half is carried by free paths of over 11 nm, in modes that hold 0.25% of the heat capacity. Half is carried by phonons that are faster than 2.5 km/s, and half by those that live longer than 4.7 ps. These medians follow whichever modes still carry the heat, so more scattering can raise them.", "By frequency, in steps of 50 cm⁻¹ from zero, the shares of the heat are 67, 9, 10, 6, 2 and 3%, with 2% above 300. By branch, counted from the lowest at each wavevector, the first 6 carry 29, 26, 14, 1, 1 and 1%, and the other 30 together 29%.", "These are the 8 modes with the largest shares of the heat on this mesh of 735 wavevectors, each with its number of equivalent wavevectors, its frequency, speed and lifetime, and their joint share: branch 1 at q = (1/7, 0, 0), ×2, 18 cm⁻¹, 2.7 km/s, 30 ps, 4.6%; branch 1 at q = (0, 0, 1/7), ×2, 14 cm⁻¹, 2.8 km/s, 31 ps, 4.6%; branch 2 at q = (0, 0, 1/7), ×2, 16 cm⁻¹, 2.7 km/s, 32 ps, 4.4%; branch 2 at q = (1/7, 1/15, 0), ×4, 23 cm⁻¹, 2.5 km/s, 16 ps, 3.6%; branch 1 at q = (0, 1/15, 0), ×2, 16 cm⁻¹, 2.7 km/s, 24 ps, 3.4%; branch 3 at q = (1/7, 0, 0), ×2, 23 cm⁻¹, 3.4 km/s, 13 ps, 3.3%; branch 3 at q = (0, 1/15, 0), ×2, 30 cm⁻¹, 4.8 km/s, 6.2 ps, 2.9%; branch 2 at q = (0, 1/15, 1/7), ×4, 22 cm⁻¹, 2.6 km/s, 11 ps, 2.5%. The modes nearest Γ also stand for the longer waves that the mesh misses, so their shares, and those of the lowest frequencies, depend on the mesh. The four-phonon rates are sampled at random, so the lifetime and share of a mode that is scattered mostly that way can be far off.", "It would be 30% higher without four-phonon scattering, the same with one isotope of each element, and the same by relaxation times. Tunnelling between modes gives 43% of it, or 0.29 W/(m K), which is left out of the shares of the heat above. Our own correction for the longest sound waves, which phono3py's mesh samples poorly, gives 11% of the conductivity. In grains of 100 nm, whose walls scatter every phonon, it is 0.60 W/(m K), or 88% as much. That includes 0.29 W/(m K) of tunnelling, which was calculated again with the walls' scattering added to the modes' widths. Of the heat in those grains, tunnelling aside, half is carried below 36 cm⁻¹ and nine tenths below 199, and the lowest three branches carry 61%. With tunnelling, the conductivity within such a grain is 0.49 W/(m K) along a, 0.82 along b and 0.48 along c. Tunnelling isn't calculated again for the mean values without four-phonon scattering and with one isotope of each element, but is held at 0.29 W/(m K).", "By the fitted force constants, the lowest optical mode at Γ is 50 cm⁻¹, with 49% of its kinetic energy on Ag, 34% on Sr and 12% on S; and the lowest mode of the waves that double the cell, at q = (0, 1/2, 0), is 23 cm⁻¹, with 89% of its kinetic energy on Ag. Under 40 cm⁻¹ the fit can be off by tens of cm⁻¹, and can hide a weak instability. A mode can be low because its atoms are heavy, so these shares needn't show which atom is held most loosely.", "At 600 K its phonons are strongly damped. Heat then also shifts their frequencies, which is left out, and can change the value by a third or more.", "A separate calculation of its harmonic spectrum, by frozen waves, found no imaginary mode at its own wavevectors."]}, "run_times": {"this_property": ["Drawing of randomly displaced supercells: 1 s on 4 vCPUs (AMD EPYC).", "r²SCAN single point, 98 runs: from 9 s (60 atoms, 4 k-points) to 31 s (60 atoms, 18 k-points) on 16 vCPUs (AMD EPYC), summing to 24 min.", "r²SCAN single point, 24 runs: from 20 s (48 atoms, 5 k-points) to 29 s (36 atoms, 2×2×2 k-mesh) on 4 vCPUs (AMD EPYC), summing to 9.9 min.", "r²SCAN DFPT permittivity and Born charges with their ground state (12 atoms, 80 k-points, further k-points of its own for the field's response): 40 s on 16 vCPUs (AMD EPYC).", "phono3py and FourPhonon, phonon Boltzmann transport with three-phonon scattering and randomly sampled four-phonon processes, after a fit of force constants to given forces (12 atoms, 735 three-phonon q-points): 6.3 min on 16 vCPUs (AMD EPYC).", "Together these used 8.8 vCPU-hours."]}}